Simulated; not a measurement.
{"formula": "B3S3Br3", "space_group": "P2_1/c", "property": "band gap", "method": {"name": "HSE06, without phonons or spin–orbit coupling, but for the values that name the coupling", "program": "dft", "known_error": "In our tests on crystals of molecules or rare-gas atoms, HSE06's gap was 2 to 4.6 eV narrower than our G₀W₀'s and 3.8 narrower than one measured band gap, though 0.3 above one edge of absorption."}, "notes": ["Coordinates of k are in the reciprocal axes of the conventional cell."], "caution": "The crystal's structure or ground state is in some doubt; see the notes after the results.", "values": {"band_gap_eV": 4.41, "gap_type": "indirect", "valence_top_at": "zone-boundary point k = (0.5, 0, 0)", "conduction_bottom_at": "zone-boundary point k = (0, 0.5, 0.5)", "least_direct_gap_eV": 4.48, "least_direct_gap_at": "zone-boundary point k = (0.5, 0, 0)", "band_gap_with_spin_orbit_eV": 4.36}, "structure": {"cell": {"a": 13.722, "b": 4.012, "c": 17.822, "beta": 115.57}, "sites": [["B", "4e", 0.1214, 0.2096, 0.1664], ["B", "4e", 0.2612, 0.0296, 0.5941], ["B", "4e", 0.3345, 0.0221, 0.7746], ["S", "4e", 0.132, 0.2159, 0.5707], ["S", "4e", 0.2155, 0.2825, 0.273], ["S", "4e", 0.3704, -0.0879, 0.6919], ["Br", "4e", 0.0121, 0.5079, 0.3477], ["Br", "4e", 0.2869, -0.0594, 0.4983], ["Br", "4e", 0.4429, -0.083, 0.8841]], "relaxed_in": "r²SCAN+rVV10", "starting_structure": "a calculated one from the Materials Project"}, "ground_state": {"method": "r²SCAN+rVV10", "program": "dft", "energy_above_hull_meV_per_atom": 0, "band_gap_eV": 3.63, "magnetic_order": "none"}, "notes_on_the_results": {"notes": ["The gap with spin–orbit coupling is HSE06's, less the 0.05 eV that the coupling takes from the gap in r²SCAN on this structure.", "The remaining notes are on the crystal's structure and ground state.", "The crystal's relaxation moved far from the starting structure."]}, "run_times": {"this_property": ["HSE06 single point with band energies (36 atoms, 15 k-points, bands at 9 k-points): 32 s on 32 vCPUs (Intel Xeon).", "r²SCAN single point, 2 runs (36 atoms): 6 s (18 k-points) and 8 s (56 k-points) on 16 vCPUs (AMD EPYC).", "r²SCAN single point with band energies, 3 runs (36 atoms, 18 k-points): from 12 s (bands at 11 k-points) to 27 s (bands at 33 k-points) on 16 vCPUs (Intel Xeon), summing to 61 s.", "r²SCAN+SOC single point with band energies (36 atoms, 18 k-points, with a search for the band edges over many further k-points): 80 s on 16 vCPUs (Intel Xeon).", "Together these used 58 vCPU-minutes.", "Of these, the runs added for a study of the band edges with spin–orbit coupling (methods run: r²SCAN, r²SCAN+SOC) used 41 vCPU-minutes.", "A calculation may also rest on runs that weren't added for it."]}}